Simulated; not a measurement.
{"formula": "RbMnBrCl2", "space_group": "R-3m", "property": "relaxed structure and formation energy", "method": {"name": "r²SCAN+U+rVV10 (U = 1.7 eV on Mn)", "program": "dft", "known_error": "On oxides and halides with a U in our tests, it missed measured formation enthalpies by 0.03 eV per atom and volumes by 2% on average. Its competing phases and elements may have used any of our builds. Put on one zero, their energies agreed within 0.13 meV per atom in nine of ten, but about one magnetic run in fifty ended in another state."}, "notes": ["A learned potential took the relaxation's first steps, and DFT finished it. No distortion of lower symmetry was looked for, except any that an order of spins or orbitals brings, so the crystal may be unstable against one.", "The hull is built from a list of measured and predicted phases of these elements, in the same method. Most of those were relaxed by a learned potential and then loosely by DFT, which in a few left the potential's cell as it was.", "The energies of the metals with a U, and of O₂, F₂ and Cl₂, each have a shift that is fitted to measured formation enthalpies.", "A label such as Rb1 counts that element's sites, in the structure's order.", "The formation energy is relative to bcc Rb, Mn's fitted energy, solid Br₂ and Cl₂'s fitted energy.", "Our list of phases has no other structure of this formula, so none was compared.", "Its gap is called direct or indirect in the zone of the magnetic cell, which is twice as large as the crystal's primitive cell and folds its bands.", "In our tests on five chlorides and bromides, the gap in r²SCAN with a U was up to 1.5 eV too narrow.", "r²SCAN+U+rVV10 can choose the wrong magnetic order, or give one to a crystal that really has none."], "values": {"formation_energy_eV_per_atom": -1.795, "energy_above_hull_meV_per_atom": 23, "band_gap_eV": 4.35, "gap_is_direct": true, "least_direct_gap_eV": 4.35, "density_g_per_cm3": 3.45, "volume_Å3_per_atom": 28.06, "magnetic_order": "antiferromagnetic", "kind_of_order_is_decided_in_this_method": true, "net_moment_μB_per_formula_unit": 0.0, "dimensions_of_bonding": 3, "is_polar": false, "nearest_neighbours_Å": {"Mn–Cl": 2.53, "Mn–Br": 2.62, "Rb–Br": 3.63, "Rb–Cl": 3.63}, "neighbours": {"Rb1": "6 Br at 3.63 Å and 6 Cl at 3.78 Å [RbBr₆Cl₆ cuboctahedron]", "Rb2": "9 Cl (6 at 3.63 and 3 at 3.69 Å) and 3 Br at 3.79 Å [RbCl₉Br₃ anticuboctahedron]", "Mn1": "6 Cl at 2.53 Å and 2 Mn at 3.04 Å [MnCl₆ octahedron]", "Mn2": "3 Cl at 2.53 Å, 3 Br at 2.62 Å and 1 Mn at 3.04 Å [MnCl₃Br₃ octahedron]", "Br": "2 Mn at 2.62 Å (180° apart) and 4 Rb (2 at 3.63 and 2 at 3.79 Å)", "Cl": "2 Mn at 2.53 Å (74° apart) and 4 Rb (2 at 3.63, 1 at 3.69 and 1 at 3.78 Å)"}, "lowest_mixture_of_other_formulas": [{"formula": "Rb3Mn2Br2Cl5", "space_group": "I4/mmm", "share_of_atoms": 0.6, "formation_energy_eV_per_atom": -1.91, "structure_is_from": "Alexandria"}, {"formula": "RbMnCl3", "space_group": "P6_3/mmc", "share_of_atoms": 0.25, "formation_energy_eV_per_atom": -1.933, "structure_is_from": "the Materials Project"}, {"formula": "MnBr2", "space_group": "P-3m1", "share_of_atoms": 0.15, "formation_energy_eV_per_atom": -1.259, "structure_is_from": "the Materials Project"}], "energy_above_that_mixture_meV_per_atom": 23}, "structure": {"cell": {"a": 7.254, "c": 27.712}, "sites": [["Rb", "3a", 0, 0, 0], ["Rb", "6c", 0, 0, 0.2194], ["Mn", "3b", 0, 0, 0.5], ["Mn", "6c", 0, 0, 0.3902], ["Br", "9e", 0.5, 0, 0], ["Cl", "18h", 0.1612, 0.8388, 0.5549]], "relaxed_in": "r²SCAN+U+rVV10 (U = 1.7 eV on Mn)", "before_relaxation": {"source": "a calculated one, made by putting other elements into a structure from the Materials Project or the Crystallography Open Database and relaxing it with the learned potential PET-OMat", "space_group": "R-3m", "cell": {"a": 7.464, "c": 28.152}, "sites": [["Rb", "3a", 0, 0, 0], ["Rb", "6c", 0, 0, 0.2205], ["Mn", "3b", 0, 0, 0.5], ["Mn", "6c", 0, 0, 0.389], ["Br", "9e", 0.5, 0, 0], ["Cl", "18h", 0.1552, 0.8448, 0.5554]]}}, "notes_on_the_results": {"notes": ["Through its 6 Cl, Mn1 shares faces with 2 Mn. Through its 3 Br and 3 Cl, Mn2 shares a face with 1 Mn, and corners with 3 Mn (Mn–Br–Mn 180°). That count leaves out Rb.", "Occupations of the d shells' natural orbitals, out of 1 for each spin, with U = 1.7 eV on Mn: Mn1, majority 1.00 × 4, 0.99 and minority 0.10 × 2, 0.03 × 3; Mn2, majority 1.00 × 3, 0.99 × 2 and minority 0.11 × 2, 0.03 × 3."]}, "run_times": {"relaxation_and_ground_state": ["The learned potential PET-OMat, first guess at the structure, which DFT may not use (15 atoms): 8 s on 4 vCPUs (AMD EPYC).", "r²SCAN+U+rVV10 single point, 5 runs (15 atoms, spin-polarised): from 11 s (16 k-points, light settings) to 23 s (25 k-points) on 4 vCPUs (Intel Xeon), summing to 76 s.", "r²SCAN+U+rVV10 single point, 9 runs (spin-polarised): from 6 s to 16 s (both of those: 30 atoms, 16 k-points, light settings) on 16 vCPUs, summing to 1.8 min.", "r²SCAN+U+rVV10 relaxation, 2 runs (spin-polarised): 8 s (15 atoms, 25 k-points, 6 steps) and 12 s (30 atoms, 16 k-points, 5 steps) on 16 vCPUs (AMD EPYC).", "r²SCAN+U+rVV10 single point with band energies, 3 runs (30 atoms, 50 k-points, spin-polarised): from 30 s (bands at 25 k-points) to 41 s (bands at 12 k-points) on 16 vCPUs, summing to 1.8 min.", "Together these used 67 vCPU-minutes."]}}